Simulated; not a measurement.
{"formula": "La6SbAs3Se2", "space_group": "C2/m", "property": "orbital make-up of the electronic states", "method": {"name": "r²SCAN+rVV10, with Löwdin's projections of the states", "program": "our DFT code", "known_error": "In our tests on 61 crystals, our DFT code and VASP agreed within 0.05 eV on a centre and 1 point on a share nine times in ten, but another choice of orbitals often changes a share by 10 to 60% of itself, and typically moves a centre by 0.1 eV, or by 0.3 for an early metal's d and 0.7 for a metal's p."}, "notes": ["Our DFT code projects the states on free atoms' orbitals, made orthogonal by Löwdin's method, and our own script averages over energy, so counts and shares are approximate.", "A shell's centre is the mean energy of the middle 80% of its filled states, over all its element's atoms, and its marks are the means around their 10% and 90% points. Its count includes its share of the bonds, so a formally empty shell has one too.", "Energies are from the Fermi level, and states are counted down to −12 eV, or −17 for La 5d, Sb 5s, Sb 5p, As 4s, As 4p and Se 4p. A shell may have gaps between its marks, so its centre is a mean and needn't be a level. Weight in a distant band can pull a mark far out, and the centre too.", "Densities of states are of both spins, and are converged to about 5%, except beside narrow peaks and in dips. Those at the Fermi level are averaged over about 0.1 eV, so beside a steep edge they take in its tail.", "The rest of the states lies in shells that aren't named, such as most elements' outer s, or in no orbital, as between the atoms. Most metals' empty p shells aren't projected on, so their neighbours' counts and shares take in part of that weight.", "The d shell of La is wide enough to take in part of the neighbours' states, so its weight in the filled states and at the Fermi level can be too high.", "The f shell of La is empty in the free atom, so its count is mixed in from other states, and its weight in the filled states and at the Fermi level depends much on the projection.", "These states are calculated without spin–orbit coupling, which would split Sb 5p and Se 4p."], "values": {"filled_shells": {"La 5d": {"electrons_per_atom": 2.0, "centre_eV": null, "lower_mark_eV": null, "upper_mark_eV": -0.8}, "La 4f": {"electrons_per_atom": 0.2, "centre_eV": -2.21, "lower_mark_eV": -4.8, "upper_mark_eV": -0.4}, "Sb 5s": {"electrons_per_atom": 1.5, "centre_eV": -9.13, "lower_mark_eV": -9.2, "upper_mark_eV": -8.8}, "Sb 5p": {"electrons_per_atom": 3.7, "centre_eV": -2.28, "lower_mark_eV": -3.4, "upper_mark_eV": -1.6}, "As 4s": {"electrons_per_atom": 1.5, "centre_eV": -10.51, "lower_mark_eV": -10.6, "upper_mark_eV": -10.3}, "As 4p": {"electrons_per_atom": 3.8, "centre_eV": -2.54, "lower_mark_eV": -3.4, "upper_mark_eV": -1.9}, "Se 4p": {"electrons_per_atom": 4.6, "centre_eV": -4.06, "lower_mark_eV": -4.5, "upper_mark_eV": -2.9}}, "states_at_the_fermi_level_per_eV_per_atom": 0.32, "mean_states_per_eV_per_atom_in_ranges_from_the_fermi_level": {"−1.5 to 0 eV": 0.12, "−0.3 to 0 eV": 0.27, "0 to 0.3 eV": 0.41, "0 to 1.5 eV": 0.75}, "shares_at_the_fermi_level_percent": {"La 5d": 75, "La 4f": 12, "As 4p": 5, "Sb 5p": 3, "Se 4p": 2, "the rest": 4}, "states_at_the_fermi_level_per_eV_per_atom_of_its_element": {"La 5d": 0.48, "La 4f": 0.076, "Sb 5s": 0.002, "Sb 5p": 0.1, "As 4s": 0.001, "As 4p": 0.062, "Se 4p": 0.045}}, "structure": {"cell": {"a": 7.588, "b": 13.148, "c": 7.616, "beta": 109.35}, "sites": [["La", "4i", 0.2512, 0, 0.7391], ["La", "8j", 0.2437, 0.3309, 0.7389], ["Sb", "2a", 0, 0, 0], ["As", "2d", 0, 0.5, 0.5], ["As", "4h", 0, 0.1654, 0.5], ["Se", "4g", 0, 0.3332, 0]], "relaxed_in": "r²SCAN+rVV10", "starting_structure": "a calculated one from the Alexandria database"}, "ground_state": {"method": "r²SCAN+rVV10", "program": "our DFT code", "energy_above_hull_meV_per_atom": 8, "magnetic_order": "none"}, "notes_on_the_results": {"notes": ["Part of La 5d lies far down, among the s bands, which pull its lower mark down to −8.3 eV, and can pull its centre too, which comes out at −3.00 eV, so neither is given as a value.", "Within 1.5 eV of the Fermi level the density of states, per eV and atom and averaged over about 0.1 eV, is highest (1.55) at the upper end of that range. Unaveraged, it is under 0.002, as in a gap or a very light band, from about −1.24 to −1.04 eV."]}, "run_times": {"this_property": ["Our DFT code, r²SCAN+rVV10 single point with density of states (12 atoms, 180 k-points, 1,089-point k-mesh for the density of states): 78 s on 16 vCPUs (AMD EPYC)."]}}